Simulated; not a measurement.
{"formula": "LaRhGa5", "space_group": "P4/mmm", "property": "electric field gradients and quadrupole couplings", "method": {"name": "r²SCAN", "program": "dft", "known_error": "In our tests on 74 crystals, 83 quadrupole couplings of various elements lay typically 10% from the measured ones, and within 25% four times in five, though small ones can be far off."}, "notes": ["The gradients are for atoms at rest. Vzz is the tensor's principal value of largest size. A coupling is the size of eQVzz/h, for the isotope's tabulated quadrupole moment Q (Stone, IAEA, INDC(NDS)-0833, 2021). A site's number counts its element's sites in the structure's order."], "caution": "Some of these results are doubtful; see the notes after them.", "values": {"sites": {"La": {"Vzz_1e21_V_per_m2": -1.33, "asymmetry": 0.0, "isotope": "139La", "quadrupole_coupling_size_MHz": 6.65, "highest_NQR_line_MHz": 1.42}, "Rh": {"Vzz_1e21_V_per_m2": -1.08, "asymmetry": 0.0}, "Ga1": {"Vzz_1e21_V_per_m2": 4.21, "asymmetry": 0.0, "Vzz_axis": "along c", "isotope": "69Ga", "quadrupole_coupling_size_MHz": 17.4, "highest_NQR_line_MHz": 8.71}, "Ga2": {"Vzz_1e21_V_per_m2": 13.7, "asymmetry": 0.39, "Vzz_axis": "at right angles to c", "isotope": "69Ga", "quadrupole_coupling_size_MHz": 56.7, "highest_NQR_line_MHz": 29.1}}}, "structure": {"cell": {"a": 4.398, "c": 7.03}, "sites": [["La", "1a", 0, 0, 0], ["Rh", "1b", 0, 0, 0.5], ["Ga", "1c", 0.5, 0.5, 0], ["Ga", "4i", 0, 0.5, 0.3133]], "relaxed_in": "r²SCAN", "starting_structure": "a calculated one from the Open Quantum Materials Database"}, "ground_state": {"method": "r²SCAN", "program": "dft", "energy_above_hull_meV_per_atom": 73, "magnetic_order": "none"}, "notes_on_the_results": {"notes": ["By Löwdin's projections, Ga1's p orbital along the axis of Vzz holds 0.61 electrons, and the two across it 0.67 each on average; Ga2's p orbital along the axis of Vzz holds 0.47 electrons, and the two across it 0.73 each on average. These counts move charge from anions to cations, so they compare only between sites with like neighbours, and to about 0.03 electron. In our tests such counts followed large changes of a gradient, but not always those of about 10%.", "At La and Rh, a coarser mesh of k-points may change the gradient by up to a quarter, or by 0.04 × 10²¹ V/m² where it is small."]}, "run_times": {"this_property": ["r²SCAN single point with electric field gradients (7 atoms, 2,704 k-points): 12 s on 16 vCPUs (AMD EPYC).", "r²SCAN single point with electric field gradients (7 atoms, 1,400 k-points): 18 s on 4 vCPUs (AMD EPYC).", "r²SCAN single point (7 atoms, 640 k-points): 20 s on 4 vCPUs (AMD EPYC).", "Together these used 5.7 vCPU-minutes."]}}